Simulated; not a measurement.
{"formula": "K3Ag", "space_group": "Fm-3m", "property": "orbital make-up of the electronic states", "method": {"name": "r²SCAN, with Löwdin's projections of the states", "program": "our DFT code", "known_error": "In our tests on 61 crystals, our DFT code and VASP agreed within 0.05 eV on a centre and 1 point on a share nine times in ten, but another choice of orbitals often changes a share by 10 to 60% of itself, and typically moves a centre by 0.1 eV, or by 0.3 for an early metal's d and 0.7 for a metal's p."}, "notes": ["Our DFT code projects the states on free atoms' orbitals, made orthogonal by Löwdin's method, and our own script averages over energy, so counts and shares are approximate.", "A shell's centre is the mean energy of the middle 80% of its filled states, over all its element's atoms, and its marks are the means around their 10% and 90% points. Its count includes its share of the bonds, so a formally empty shell has one too.", "Energies are from the Fermi level, and states are counted down to −12 eV, or −17 for K 3p. A shell may have gaps between its marks, so its centre is a mean and needn't be a level. Weight in a distant band can pull a mark far out, and the centre too.", "Densities of states are of both spins, and are converged to about 5%, except beside narrow peaks and in dips. Those at the Fermi level are averaged over about 0.1 eV, so beside a steep edge they take in its tail.", "The empty d shell of K isn't projected on, though those of Ca, Sr and Ba are. So the other atoms' figures take in part of that weight, and can read up to about a fifth higher than they would beside one of those three."], "caution": "Some of these results are doubtful; see the notes after them.", "structure": {"cell": {"a": 8.923}, "sites": [["K", "4a", 0, 0, 0], ["K", "8c", 0.25, 0.25, 0.25], ["Ag", "4b", 0.5, 0.5, 0.5]], "relaxed_in": "r²SCAN", "starting_structure": "a calculated one from the Materials Cloud three-dimensional crystals database, as copied in the data set Massive Atomic Diversity"}, "values": {"filled_shells": {"K 3p": {"electrons_per_atom": 6.0, "centre_eV": -16.28, "lower_mark_eV": -16.7, "upper_mark_eV": -16.1}, "Ag 4d": {"electrons_per_atom": 10.0, "centre_eV": -4.25, "lower_mark_eV": -4.3, "upper_mark_eV": -4.2}}, "states_at_the_fermi_level_per_eV_per_atom": 0.41, "mean_states_per_eV_per_atom_in_ranges_from_the_fermi_level": {"−1.5 to 0 eV": 0.33, "−0.3 to 0 eV": 0.35, "0 to 0.3 eV": 0.47, "0 to 1.5 eV": 0.7}, "shares_at_the_fermi_level_percent": {"the rest": 100}, "states_at_the_fermi_level_per_eV_per_atom_of_its_element": {"Ag 4d": 0.007}}, "ground_state": {"method": "r²SCAN", "program": "our DFT code", "energy_above_hull_meV_per_atom": 165, "magnetic_order": "none"}, "notes_on_the_results": {"notes": ["Within 1.5 eV of the Fermi level the density of states, per eV and atom and averaged over about 0.1 eV, is highest (1.46) at +1.05 eV. It stays above half of that from +0.68 to +1.23 eV. Unaveraged, it is under 0.002, as in a gap or a very light band, from about −2.14 to −1.14 eV.", "The rest of the states lies in shells that aren't named, such as most elements' outer s, or in no orbital, as between the atoms. At the Fermi level it is so large that the named shells are a poor description. Most metals' empty p shells aren't projected on, so their neighbours' counts and shares take in part of that weight.", "The remaining notes are on the crystal's structure and ground state.", "Another structure of this formula, one from OQMD in space group Cmcm, lies 93 meV per atom below the crystal."]}, "run_times": {"this_property": ["Our DFT code, r²SCAN single point with density of states (4 atoms, 7×7×7 k-mesh, 13×13×13 k-mesh for the density of states): 7 s on 4 vCPUs (AMD EPYC)."]}}